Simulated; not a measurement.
{"material": "amorphous Sn₆₈Zr₁₈In₁₄ oxide", "family": "amorphous oxide semiconductors", "design": {"base": "Sn", "second": "Zr", "second_percent": 18, "third": "In", "third_percent": 14, "fourth": null, "fourth_percent": 0}, "nominal_atomic_percent": {"In": 4.78, "O": 65.87, "Sn": 23.21, "Zr": 6.14}, "method": "One cell of this glass, which learned potentials quenched from the melt and DFT then relaxed. One cell's values scatter about the glass's. Springs kept the hot anions from pairing. So fast a quench leaves more disorder than a real glass has, and the composition may really crystallise or unmix. VASP then calculated the cells in r²SCAN+rVV10 at one k-point, without spin. A cell counts as relaxed if no force is over 0.15 eV/Å. A learned potential proposes how the ions follow a strain or a field, and directions in which it slides are pinned. That can leave one cell's modulus a fifth too high. The moduli are Voigt's averages, an upper bound. Neighbours are counted within 1.32 times the cation's usual distance to its three nearest anions, and their means are over the cations. The mean bond length averages each kind of bond's median. The formation energy is from the elements' crystals and molecules, whose runs had their own cutoff and k-meshes, with no correction. The electrons' responses are plain r²SCAN's. The spectrum is of independent electrons on a finer mesh, with the empty bands raised by HSE06's shift. Tauc's line is fitted where α is 30,000 to 200,000 per cm, and no gap is given where it ends well below the cells' lowest transitions. The index is at 633 nm, from ε∞ in a finite field, with that spectrum's dispersion.", "check_against_measurements": {"summary": "Against measurements on dense films and bulk glasses of oxides and oxynitrides, this method's mean error, and its root-mean-square error in a change, were: density 1% low and 5% (45 cases); Young's modulus 18% low and 21% (29 cases); index 1% high and 3% (34 cases); dielectric constant κ 3% low and 37% (76 cases); Tauc gap 13% low and 23% (31 cases, and 1 with no value). Over amorphous materials of all sorts, they were 1% high and 2% for 50 bond lengths, and 1% high and 13% for 53 coordination numbers. No formation energy or thermal conductivity was compared.", "properties": {"density": {"bar": "met", "least_change_taken_as_resolved": "12%"}, "Young's modulus": {"bar": "missed, with an error in a change of 21% (23% among films), against a bar of 11% and 64% for predicting no change", "least_change_taken_as_resolved": "26%"}, "refractive index": {"bar": "missed, with an error in a change of 4.1% among films, against a bar of 3.5% and 19% for predicting no change", "least_change_taken_as_resolved": "7%"}, "dielectric constant κ": {"bar": "missed, with an error in a change of 37% (45% among films), against a bar of 15% and 90% for predicting no change", "least_change_taken_as_resolved": "57%"}, "mean bond length": {"bar": "missed, with an error in a change of 2.7% among films, against a bar of 2% and 22% for predicting no change", "least_change_taken_as_resolved": "4%"}, "mean coordination number": {"bar": "missed, with an error in a change of 13% (15% among films), against a bar of 10% and 69% for predicting no change", "least_change_taken_as_resolved": "17%"}}}, "atoms_in_the_cell": {"In": 6, "O": 67, "Sn": 23, "Zr": 6}, "density_g_per_cm3": 6.411, "youngs_modulus_gpa": 139.75, "mean_coordination": 5.943, "mean_bond_length_angstrom": 2.09, "formation_energy_ev_per_atom": -2.098, "bulk_modulus_gpa": 117.915, "shear_modulus_gpa": 53.648, "failures": [], "structure_from_the_learned_potential": {"cubic_cell_side_angstrom": 10.942, "positions_angstrom": {"In": [[6.895, 0.597, 7.182], [5.778, 8.809, 5.07], [0.751, 5.096, 9.489], [8.783, 6.992, 9.531], [9.749, 2.184, 0.349], [5.701, 5.001, 9.973]], "O": [[7.864, 2.713, 7.259], [3.05, 1.633, 6.776], [6.167, 10.296, 3.629], [10.162, 1.892, 2.323], [1.675, 0.817, 1.928], [8.191, 10.258, 8.24], [0.235, 4.522, 1.836], [1.026, 9.024, 3.571], [6.389, 1.48, 5.399], [10.749, 3.134, 6.056], [4.399, 3.399, 9.157], [7.871, 10.292, 5.616], [3.931, 1.053, 3.932], [3.208, 9.055, 10.006], [1.748, 6.926, 8.806], [5.068, 10.306, 6.668], [0.332, 0.905, 10.449], [9.084, 5.054, 3.282], [5.856, 3.502, 0.436], [9.886, 7.901, 8.028], [7.082, 7.9, 3.534], [1.818, 4.094, 7.92], [4.536, 6.226, 8.58], [7.279, 5.735, 8.74], [2.128, 6.603, 3.558], [3.561, 9.897, 1.691], [1.222, 2.745, 3.97], [9.411, 7.672, 5.111], [7.074, 9.061, 1.163], [2.958, 4.632, 5.65], [3.242, 4.308, 2.65], [7.875, 6.592, 0.547], [10.697, 10.012, 6.942], [1.134, 7.21, 6.148], [5.827, 8.996, 9.243], [6.722, 1.541, 2.452], [2.264, 7.482, 1.077], [6.678, 5.515, 2.686], [10.386, 5.22, 7.687], [2.636, 9.755, 7.323], [8.95, 9.011, 10.379], [8.463, 3.733, 1.078], [5.725, 0.777, 8.895], [9.064, 10.341, 2.925], [5.011, 6.599, 0.237], [4.037, 1.872, 1.434], [0.735, 9.524, 9.507], [4.505, 7.09, 2.856], [3.194, 0.632, 9.871], [7.561, 5.296, 5.849], [8.131, 2.906, 4.063], [0.097, 5.296, 4.619], [10.388, 6.238, 10.664], [5.457, 3.822, 4.052], [5.029, 6.716, 5.486], [9.927, 7.313, 2.407], [8.55, 0.639, 10.476], [7.048, 7.914, 6.607], [10.313, 1.412, 7.965], [3.725, 9.205, 4.566], [5.716, 0.255, 0.384], [9.865, 1.067, 4.647], [5.435, 4.198, 6.848], [1.444, 0.235, 4.937], [0.052, 9.874, 1.282], [2.498, 5.203, 10.719], [10.16, 3.563, 9.762]], "Sn": [[6.233, 7.258, 1.704], [0.267, 7.31, 4.249], [6.796, 3.535, 2.274], [2.748, 2.286, 2.893], [7.784, 0.637, 4.003], [4.245, 10.126, 8.635], [0.193, 1.047, 6.205], [3.615, 3.456, 7.306], [8.029, 6.378, 4.268], [4.169, 5.445, 4.169], [8.84, 8.926, 6.672], [6.812, 3.408, 5.576], [6.044, 6.222, 7.171], [5.041, 0.249, 2.298], [3.312, 7.087, 10.125], [1.031, 5.091, 6.337], [9.631, 3.352, 7.842], [1.044, 8.49, 7.755], [9.421, 5.511, 1.332], [7.067, 10.155, 10.257], [3.356, 10.913, 5.618], [9.169, 8.958, 1.481], [2.909, 8.426, 2.869]], "Zr": [[4.752, 1.875, 10.443], [10.267, 3.348, 3.799], [10.063, 10.689, 9.26], [1.939, 5.528, 1.69], [0.152, 0.112, 3.065], [1.805, 10.495, 0.124]]}}, "structure_relaxed_by_dft": {"cubic_cell_side_angstrom": 10.928, "positions_angstrom": {"In": [[6.891, 0.598, 7.173], [5.776, 8.794, 5.061], [0.748, 5.088, 9.478], [8.781, 6.974, 9.512], [9.741, 2.188, 0.353], [5.701, 5.003, 9.959]], "O": [[7.836, 2.712, 7.256], [2.986, 1.64, 6.745], [6.166, 10.273, 3.621], [10.128, 1.885, 2.332], [1.676, 0.832, 1.918], [8.181, 10.246, 8.235], [0.231, 4.497, 1.832], [1.024, 9.015, 3.555], [6.368, 1.471, 5.389], [10.731, 3.144, 6.051], [4.373, 3.409, 9.141], [7.856, 10.273, 5.61], [3.924, 1.043, 3.935], [3.222, 9.047, 9.992], [1.747, 6.917, 8.796], [5.064, 10.291, 6.656], [0.328, 0.918, 10.427], [9.072, 5.05, 3.279], [5.837, 3.501, 0.434], [9.884, 7.898, 8.019], [7.088, 7.889, 3.532], [1.805, 4.089, 7.914], [4.538, 6.237, 8.559], [7.284, 5.705, 8.724], [2.135, 6.591, 3.547], [3.55, 9.894, 1.679], [1.215, 2.695, 3.975], [9.411, 7.665, 5.108], [7.074, 9.044, 1.163], [2.946, 4.631, 5.64], [3.221, 4.298, 2.655], [7.855, 6.561, 0.538], [10.691, 10.013, 6.937], [1.141, 7.208, 6.138], [5.826, 8.986, 9.22], [6.726, 1.53, 2.447], [2.258, 7.48, 1.066], [6.656, 5.504, 2.693], [10.353, 5.233, 7.673], [2.637, 9.747, 7.316], [8.955, 8.988, 10.364], [8.443, 3.726, 1.074], [5.693, 0.8, 8.865], [9.066, 10.317, 2.939], [5.008, 6.592, 0.236], [4.047, 1.878, 1.442], [0.739, 9.508, 9.502], [4.504, 7.09, 2.849], [3.176, 0.64, 9.859], [7.547, 5.28, 5.849], [8.12, 2.909, 4.072], [0.1, 5.292, 4.61], [10.382, 6.229, 10.657], [5.43, 3.807, 4.045], [5.033, 6.704, 5.477], [9.925, 7.3, 2.393], [8.543, 0.625, 10.484], [7.052, 7.898, 6.602], [10.276, 1.419, 7.946], [3.722, 9.184, 4.555], [5.707, 0.246, 0.372], [9.858, 1.067, 4.666], [5.415, 4.19, 6.833], [1.439, 0.2, 4.935], [0.059, 9.876, 1.285], [2.497, 5.19, 10.708], [10.138, 3.564, 9.744]], "Sn": [[6.232, 7.242, 1.705], [0.275, 7.303, 4.237], [6.78, 3.525, 2.268], [2.755, 2.282, 2.895], [7.783, 0.632, 4.002], [4.248, 10.127, 8.628], [0.23, 1.07, 6.208], [3.595, 3.454, 7.29], [8.028, 6.369, 4.279], [4.161, 5.444, 4.16], [8.837, 8.921, 6.665], [6.788, 3.395, 5.565], [6.048, 6.209, 7.16], [5.044, 0.244, 2.292], [3.312, 7.08, 10.11], [1.026, 5.102, 6.336], [9.602, 3.362, 7.827], [1.05, 8.484, 7.747], [9.405, 5.497, 1.328], [7.07, 10.126, 10.249], [3.35, 10.886, 5.611], [9.176, 8.954, 1.477], [2.904, 8.422, 2.855]], "Zr": [[4.734, 1.882, 10.425], [10.25, 3.342, 3.805], [10.058, 10.681, 9.244], [1.927, 5.515, 1.682], [0.161, 0.128, 3.075], [1.809, 10.478, 0.126]]}}, "run_times": ["melt and quench on the learned potential PET-MAD-S 1.6 (with VASP's single points, to correct its pressure), 6 runs (97 to 102 atoms): 2,110 to 4,504 s each on 16 vCPUs (AMD EPYC, Intel Xeon).", "r²SCAN+rVV10 relaxation in VASP, 6 runs (97 to 102 atoms): 260 to 833 s each on 16 vCPUs (AMD EPYC).", "r²SCAN response to a field in VASP, 4 runs (97 to 102 atoms): 1,200 to 3,153 s each on 16 vCPUs (AMD EPYC, Intel Xeon).", "r²SCAN+rVV10 force constants in VASP, 4 runs (97 to 102 atoms): 614 to 1,512 s each on 16 vCPUs (AMD EPYC).", "r²SCAN+rVV10 elastic constants in VASP, 6 runs (97 to 102 atoms): 731 to 2,688 s each on 16 vCPUs (AMD EPYC, Intel Xeon).", "HSE06 levels in VASP, 4 runs (97 to 102 atoms): 146 to 408 s each on 16 vCPUs (AMD EPYC, Intel Xeon).", "r²SCAN optical spectrum in VASP, 4 runs (97 to 102 atoms): 1,002 to 2,223 s each on 16 vCPUs (AMD EPYC, Intel Xeon)."]}